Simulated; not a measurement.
{"material": "amorphous SiO₂/largely crystalline HfO₂ with an oxide layer of 50% Rb and 50% Zr", "family": "dipole layers between amorphous silica and largely crystalline hafnia", "design": {"dopant": "Rb", "codopant": "Zr", "share": 50}, "added_cations_1e14_per_cm2": {"Rb": 3.63, "Zr": 3.63}, "method": "Learned potentials made this structure. NEP89 quenched the two films, and PET-MAD relaxed them, and then, with every mass set to 25 u, melted the middle of the stack at 5000 K, held it at 3200 K for 4.5 ps, cooled it to 1400 K in 9 ps and then to 100 K, and relaxed it. r²SCAN at 500 eV (PAW, Γ point, dipole correction) then relaxed it for up to 12 steps, towards 0.12 eV/Å. Atoms tagged 0 stayed where the potentials put them, and those tagged 2 moved as one body. The undoped stacks' and crystalline oxides' values were calculated beforehand in the DFT code, with the same PAW files. A threshold shift is the vacuum step of a blank, which is the same stack with a layer of HfO₂, less this stack's.", "check_against_measurements": "This method missed its check: for six elements, differences between mean shifts were 0.32 V off, where 0.25 was allowed and predicting no change gives 0.44. That supports a large change's direction, and not its size. The other quantities are unchecked. No measured shift was compared for Rb. No measured shift was compared for Zr.", "limits": "There is no silicon channel, gate metal or fixed charge, and the layer was put at the interface by hand. The potentials have no explicit long-range electrostatics. PET-MAD's energies favour large dipoles more than r²SCAN's do, so it probably exaggerates differences between layers. The slab's free faces can set its gap. The melt's height is fixed by an assumed volume for each oxide, which the added thickness mostly repeats.", "note": "This is one small glass. Its step scatters from glass to glass by 0.6 to 1.2 V, depending on the layer, so only the mean of many is a prediction. A state's shares are as the DFT code divides it among the atoms, and another division would give other shares.", "zero_of_the_shifts": "The blank only adds HfO₂ to HfO₂, which should shift nothing, yet its vacuum step lies 0.26 ± 0.05 V from that of the stack with no layer, for an unknown cause. So the zero of these shifts is unsure by about that much, and those from the blank were mostly more negative than the measured ones.", "threshold_shift_of_all_cells_V": {"mean": -1.13, "standard_error": 0.084, "cells": 127, "mean_from_the_stack_with_no_layer": -0.869}, "r2SCAN": {"vacuum_step_hafnia_less_silica_eV": -1.045, "slab_gap_eV": 3.966, "highest_filled_state_shares": {"Si": 0.04, "O": 0.94, "Hf": 0.01, "Rb": 0.01, "Zr": 0.01}, "lowest_empty_state_shares": {"Si": 0.0, "O": 0.39, "Hf": 0.61, "Rb": 0.0, "Zr": 0.01}, "threshold_shift_V": -0.867, "largest_force_left_eV_per_angstrom": 0.085, "dopants": {"Rb": {"effective_coordination_number": 6.95, "oxygen_bond_angstrom": 3.022, "share_of_its_oxygens_on_Si": 0.62, "share_of_its_oxygens_on_Hf": 0.34}, "Zr": {"effective_coordination_number": 4.95, "oxygen_bond_angstrom": 2.07, "share_of_its_oxygens_on_Si": 0.41, "share_of_its_oxygens_on_Hf": 0.53}}, "Si_O_Si_bridges": 43, "oxygens_on_one_Si": 10, "O_O_bonds": 0}, "structure_from_the_learned_potentials": {"cell_angstrom": [10.5, 10.5, 29.0], "elements": "Si Si O O O O Si Si O Si Si Si O O Si O O O O O Si Si Si O Si Si O O Si Si O Si O O O O O Si Si O O O O O O O O O O O Si O Si O O O Si O O O Si O O O O O O O O Si Si O O O O O O O O Hf Hf O Hf Hf O O Hf O O Hf Hf O O O Hf O O O O O O O Hf O O Hf Hf Hf Hf O O Hf Hf O O O Hf Hf O O O O O O Hf O O Hf Hf O O O O Hf O O Hf O O O Hf O Hf O O O O Rb O O Zr Zr Rb O Rb O Zr O Rb O O Zr", "tags": "010100010111011111010101011000001110111100011011101101011010000110011010122222112222222112211212121211111112222112212221112122121212211111221111111111111111111111", "positions_angstrom": [[0.085, 1.847, 6.148], [1.434, 6.543, 9.602], [5.733, 1.923, 8.811], [1.44, 3.162, 11.368], [9.48, 2.924, 5.517], [9.494, 8.159, 6.088], [8.336, 3.964, 6.144], [0.57, 6.803, 12.393], [6.788, 7.422, 5.859], [2.666, 4.093, 10.704], [6.904, 1.718, 9.891], [4.266, 9.443, 13.297], [6.843, 3.628, 5.57], [5.745, 6.272, 11.218], [5.491, 7.856, 10.89], [3.309, 5.016, 11.824], [7.732, 7.046, 12.702], [8.303, 9.824, 12.555], [8.656, 5.58, 6.04], [9.281, 8.588, 10.284], [0.212, 9.227, 6.44], [10.424, 3.806, 11.351], [4.4, 2.756, 8.416], [9.358, 3.014, 12.298], [8.275, 7.118, 6.52], [9.563, 7.97, 8.846], [1.464, 7.236, 11.073], [4.267, 8.167, 5.077], [3.259, 9.254, 5.827], [3.869, 7.798, 8.196], [1.657, 8.867, 5.716], [5.261, 3.991, 5.831], [5.877, 9.967, 13.474], [10.452, 6.627, 8.945], [3.558, 0.412, 13.132], [4.216, 2.88, 5.206], [4.4, 8.559, 11.901], [6.938, 0.204, 12.462], [7.028, 4.476, 16.768], [3.658, 3.166, 9.801], [1.594, 2.156, 5.599], [10.28, 0.24, 5.952], [2.362, 7.375, 8.624], [4.822, 8.013, 9.443], [3.023, 3.86, 14.195], [8.092, 7.309, 8.141], [8.371, 1.51, 9.186], [1.484, 1.343, 14.992], [7.109, 3.053, 10.789], [3.715, 9.208, 7.398], [7.713, 3.088, 12.296], [6.942, 8.526, 10.93], [5.203, 6.975, 5.756], [7.211, 4.501, 12.832], [8.313, 3.641, 7.725], [5.095, 0.587, 18.234], [8.42, 8.332, 11.786], [0.012, 2.103, 7.75], [10.47, 5.317, 11.953], [4.516, 6.73, 7.196], [3.172, 1.799, 5.876], [5.078, 5.465, 5.131], [3.427, 1.845, 7.487], [1.88, 5.005, 9.608], [9.885, 3.642, 9.831], [3.462, 0.288, 5.32], [4.916, 3.97, 7.443], [3.546, 8.505, 14.392], [6.476, 0.549, 10.929], [9.313, 2.744, 8.618], [6.528, 5.957, 12.621], [0.502, 9.185, 8.058], [3.061, 2.556, 20.23], [4.346, 4.289, 22.11], [1.869, 2.534, 23.868], [4.678, 6.039, 23.922], [9.928, 2.531, 23.922], [1.869, 6.036, 23.868], [0.517, 2.659, 20.076], [0.906, 0.582, 16.704], [3.235, 9.536, 22.395], [7.118, 9.537, 23.866], [5.823, 7.785, 23.496], [0.572, 4.281, 23.497], [4.346, 0.787, 22.111], [1.818, 7.786, 21.909], [0.571, 7.782, 23.496], [2.474, 9.524, 16.882], [5.747, 3.903, 17.701], [0.574, 0.782, 23.498], [8.486, 9.534, 22.395], [8.174, 7.728, 18.178], [5.392, 7.949, 17.953], [9.598, 0.783, 22.11], [4.215, 2.503, 18.148], [7.068, 7.782, 21.909], [0.357, 6.762, 16.802], [1.869, 9.534, 23.868], [0.074, 0.495, 18.862], [7.12, 6.037, 23.869], [8.137, 4.477, 18.103], [2.745, 9.56, 20.027], [6.838, 4.233, 19.8], [5.558, 9.385, 20.006], [8.224, 2.655, 20.229], [1.807, 7.578, 19.86], [9.732, 6.224, 18.525], [3.234, 6.038, 22.395], [5.821, 0.785, 23.497], [4.677, 9.535, 23.922], [7.116, 2.534, 23.867], [4.087, 9.368, 18.371], [9.195, 9.54, 18.417], [9.929, 6.032, 23.92], [1.818, 4.285, 21.912], [5.67, 2.535, 19.795], [8.485, 2.532, 22.396], [8.485, 6.033, 22.394], [4.675, 2.538, 23.923], [8.131, 9.483, 20.255], [0.082, 8.202, 19.082], [7.963, 0.756, 18.334], [9.596, 4.281, 22.111], [9.984, 9.678, 16.554], [3.235, 2.537, 22.395], [7.068, 0.784, 21.91], [5.703, 5.922, 19.53], [5.82, 4.286, 23.498], [9.58, 2.63, 18.62], [7.066, 4.286, 21.912], [8.228, 6.039, 20.228], [1.818, 0.787, 21.91], [9.596, 7.784, 22.108], [6.784, 7.7, 19.7], [4.291, 2.065, 16.137], [3.003, 5.985, 20.349], [6.61, 0.673, 19.794], [3.227, 4.351, 18.231], [4.347, 7.787, 22.108], [9.928, 9.532, 23.922], [1.706, 1.035, 19.873], [0.178, 4.346, 18.286], [1.779, 4.334, 19.717], [0.54, 5.987, 20.038], [7.664, 3.677, 15.608], [5.404, 6.094, 13.763], [9.933, 7.916, 12.568], [10.44, 4.093, 15.095], [7.224, 1.729, 13.074], [3.384, 6.187, 15.893], [3.252, 1.929, 14.509], [3.454, 5.725, 13.763], [1.466, 10.39, 10.642], [2.902, 7.406, 18.126], [8.141, 7.813, 15.283], [1.493, 6.657, 13.739], [4.602, 5.971, 17.647], [6.37, 5.942, 16.56], [7.109, 1.053, 15.788], [10.062, 2.048, 16.822], [2.402, 1.413, 18.02], [2.027, 7.656, 16.117]]}, "structure_after_r2SCAN": {"cell_angstrom": [10.5, 10.5, 29.0], "elements": "Si Si O O O O Si Si O Si Si Si O O Si O O O O O Si Si Si O Si Si O O Si Si O Si O O O O O Si Si O O O O O O O O O O O Si O Si O O O Si O O O Si O O O O O O O O Si Si O O O O O O O O Hf Hf O Hf Hf O O Hf O O Hf Hf O O O Hf O O O O O O O Hf O O Hf Hf Hf Hf O O Hf Hf O O O Hf Hf O O O O O O Hf O O Hf Hf O O O O Hf O O Hf O O O Hf O Hf O O O O Rb O O Zr Zr Rb O Rb O Zr O Rb O O Zr", "tags": "010100010111011111010101011000001110111100011011101101011010000110011010122222112222222112211212121211111112222112212221112122121212211111221111111111111111111111", "positions_angstrom": [[0.085, 1.847, 6.148], [1.433, 6.496, 9.554], [5.733, 1.923, 8.811], [1.465, 3.171, 11.363], [9.48, 2.924, 5.517], [9.494, 8.159, 6.088], [8.336, 3.964, 6.144], [0.621, 6.739, 12.381], [6.788, 7.422, 5.859], [2.665, 4.091, 10.654], [6.917, 1.678, 9.862], [4.364, 9.28, 13.215], [6.843, 3.628, 5.57], [5.908, 6.168, 11.066], [5.588, 7.758, 10.809], [3.338, 5.07, 11.703], [7.909, 6.92, 12.566], [8.388, 9.774, 12.5], [8.656, 5.58, 6.04], [9.35, 8.554, 10.255], [0.212, 9.227, 6.44], [10.436, 3.772, 11.347], [4.4, 2.756, 8.416], [9.406, 2.921, 12.283], [8.275, 7.118, 6.52], [9.597, 7.962, 8.799], [1.483, 7.152, 11.039], [4.267, 8.167, 5.077], [3.259, 9.254, 5.827], [3.869, 7.798, 8.196], [1.657, 8.867, 5.716], [5.261, 3.991, 5.831], [5.966, 9.814, 13.404], [10.462, 6.602, 8.885], [3.65, 0.234, 13.025], [4.216, 2.88, 5.206], [4.478, 8.371, 11.849], [6.989, 0.098, 12.382], [7.167, 4.303, 16.594], [3.674, 3.148, 9.804], [1.594, 2.156, 5.599], [10.28, 0.24, 5.952], [2.362, 7.375, 8.624], [4.887, 7.998, 9.394], [3.321, 3.788, 14.011], [8.092, 7.309, 8.141], [8.379, 1.487, 9.149], [1.695, 1.296, 14.846], [7.139, 2.986, 10.787], [3.715, 9.208, 7.398], [7.76, 2.991, 12.286], [7.006, 8.486, 10.929], [5.203, 6.975, 5.756], [7.27, 4.415, 12.802], [8.313, 3.641, 7.725], [5.271, 0.408, 18.057], [8.523, 8.278, 11.741], [0.012, 2.103, 7.75], [10.462, 5.277, 11.962], [4.516, 6.73, 7.196], [3.172, 1.799, 5.876], [5.078, 5.465, 5.131], [3.427, 1.845, 7.487], [1.869, 4.957, 9.529], [9.88, 3.633, 9.836], [3.462, 0.288, 5.32], [4.916, 3.97, 7.443], [3.643, 8.327, 14.296], [6.504, 0.472, 10.867], [9.313, 2.744, 8.618], [6.663, 5.878, 12.492], [0.502, 9.185, 8.058], [3.227, 2.37, 20.046], [4.502, 4.107, 21.922], [2.025, 2.352, 23.68], [4.834, 5.857, 23.734], [10.084, 2.35, 23.734], [2.025, 5.854, 23.68], [0.683, 2.46, 19.894], [1.089, 0.439, 16.511], [3.391, 9.354, 22.207], [7.274, 9.356, 23.678], [5.979, 7.603, 23.308], [0.728, 4.099, 23.309], [4.502, 0.605, 21.923], [1.974, 7.605, 21.721], [0.727, 7.6, 23.308], [2.622, 9.371, 16.738], [5.903, 3.713, 17.53], [0.73, 0.6, 23.31], [8.642, 9.353, 22.206], [8.325, 7.56, 17.987], [5.552, 7.774, 17.774], [9.754, 0.601, 21.922], [4.378, 2.323, 17.989], [7.224, 7.6, 21.721], [0.494, 6.584, 16.683], [2.025, 9.352, 23.68], [0.259, 0.296, 18.676], [7.276, 5.856, 23.681], [8.272, 4.314, 17.922], [2.912, 9.379, 19.853], [6.986, 4.051, 19.62], [5.712, 9.201, 19.832], [8.381, 2.48, 20.049], [1.96, 7.397, 19.684], [9.87, 6.035, 18.372], [3.391, 5.856, 22.207], [5.977, 0.603, 23.309], [4.833, 9.353, 23.734], [7.272, 2.352, 23.678], [4.253, 9.192, 18.202], [9.381, 9.351, 18.218], [10.085, 5.851, 23.732], [1.974, 4.103, 21.724], [5.831, 2.35, 19.627], [8.641, 2.35, 22.208], [8.642, 5.851, 22.206], [4.831, 2.357, 23.735], [8.286, 9.307, 20.057], [0.224, 8.025, 18.945], [8.149, 0.585, 18.166], [9.752, 4.099, 21.923], [10.196, 9.488, 16.365], [3.391, 2.356, 22.206], [7.224, 0.602, 21.722], [5.862, 5.743, 19.353], [5.976, 4.104, 23.31], [9.74, 2.42, 18.459], [7.222, 4.105, 21.724], [8.386, 5.868, 20.044], [1.974, 0.606, 21.722], [9.752, 7.602, 21.92], [6.942, 7.525, 19.512], [4.478, 1.896, 15.971], [3.157, 5.804, 20.156], [6.78, 0.487, 19.613], [3.38, 4.169, 18.054], [4.503, 7.605, 21.92], [10.084, 9.351, 23.733], [1.88, 0.846, 19.685], [0.316, 4.159, 18.126], [1.921, 4.149, 19.536], [0.7, 5.806, 19.864], [7.823, 3.522, 15.43], [5.541, 6.124, 13.617], [10.048, 7.92, 12.552], [10.672, 3.979, 15.024], [7.243, 1.621, 13.016], [3.495, 6.035, 15.758], [3.466, 1.846, 14.334], [3.601, 5.704, 13.641], [1.357, 10.174, 10.986], [3.064, 7.25, 17.959], [7.937, 7.795, 15.17], [1.575, 6.568, 13.698], [4.728, 5.792, 17.488], [6.478, 5.754, 16.378], [7.304, 0.928, 15.651], [10.213, 1.864, 16.653], [2.562, 1.26, 17.832], [2.126, 7.515, 15.984]]}, "run_times": ["melt and quench of 2 cells with the learned potential PET-MAD, 64 runs (162 atoms): 2,123 to 4,220 s each on 4 vCPUs (AMD EPYC, Intel Xeon).", "r²SCAN relaxation, 127 runs (162 atoms): 100 to 1,238 s each on 16 vCPUs (AMD EPYC, Intel Xeon).", "HSE06 single point, 4 runs (162 atoms): 411 to 592 s each on 16 vCPUs (AMD EPYC)."]}